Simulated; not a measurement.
{"formula": "ScAl7N8", "space_group": "Cm", "property": "a dopant's or impurity's charge states, levels and formation energy", "of": {"defect": "interstitial Li"}, "series": ["Guests between the atoms in ScAl7N8 (Cm)", "Li between the atoms in different crystals"], "results": {"r²SCAN": {"method": {"name": "r²SCAN supercell at one k-point, searched from several starting structures in PBEsol, corrected for its size, and set against HSE06's band edges, with the energies of the states that are stable or nearly so from a larger supercell of 128 atoms", "program": "VASP 6.6.1 for the supercells and the alignment of the band edges, and our DFT code for the host's permittivities, gap in HSE06 and competing phases, with our own scripts for the search, the relaxations and the size correction", "known_error": "As it's run here, against 10 measured levels of interstitials (all in Si or Ge), this method was 0.08 eV off on average, or 7% of the gap (18% at worst), where guessing mid-gap is 27% off. Any that it didn't find in the gap (2) count as at its edge. That passed our mark. The tests of the method as it's run here weren't blind: the calculation, and our rules for which values count, were refined after results on those cases had been seen, though nothing was fitted to them. Formation energies were checked only for 8 interstitial 3d metals in Si, and were 0.43 eV (16%) from measured ones on average, and mostly too low.", "formation_energies": "They are VASP's, all lowered by 0.03 eV, which is our DFT code's difference from it on single points at a charge of +1, each with its own elements. That is because VASP's PAW files here are lighter."}, "values": {"host_band_gap_in_HSE06_eV": 5.35, "stable_charges": [1, 0], "further_charges_may_be_stable": true, "transition_levels": [{"charges": "+1/0", "above_valence_band_eV": null, "below_conduction_band_eV": null}], "formation_energy_with_fermi_level_at_valence_band_top_eV": {"+1": -2.08, "0": null, "-1": 8.65}, "formation_energy_with_fermi_level_in_mid_gap_eV": 0.59, "growth_for_these_energies": {"favours_the_defect": "most", "chemical_potentials_from_elements_at_0_K_eV": {"Li": 0.0}, "in_equilibrium_with": ["elemental Li"]}, "unpaired_electrons": {"+1": 0, "0": 1}}, "bader_charges": {"method": "Bader's partition of r²SCAN's density in our DFT code, on VASP's structures and spins, in units of e. They are usually much smaller than formal charges.", "by_the_cell's_charge": {"+1": {"guest": 0.83, "nearest_neighbours": [{"element": "Al", "count": 3, "mean_charge": 2.49, "in_the_perfect_crystal": 2.5}, {"element": "N", "count": 3, "mean_charge": -2.35, "in_the_perfect_crystal": -2.34}]}}}, "second_code": {"method": "Our DFT code repeated the stable states in r²SCAN as single points on VASP's structures and spins, with its own PAW files and its own energies of the elements. It then searched each for a lower electronic state, with the spin free and the atoms held. The structures, the band edges, any change in a larger supercell and any hydrogen-like estimate are taken from the first calculation, so those aren't checked. For a localised carrier only the closed shell at its structure was repeated, since its energy is taken from that.", "formation_energy_from_the_elements_in_mid_gap": {"VASP_eV": 0.62, "dft_eV": 0.59, "difference_as_percent": -4.4}, "search_by_charge": {"+1": "It found no state more than 0.05 eV lower."}}}, "HSE06": {"method": {"name": "HSE06 supercell at one k-point, with the atoms relaxed from where r²SCAN left them after a search in PBEsol, and corrected for its size, with r²SCAN's changes of energy in a larger supercell of 128 atoms", "program": "Our DFT code, after the semilocal runs in VASP 6.6.1, with our own scripts for the search, the relaxations and the size correction", "known_error": "As it's run here, against 9 measured levels of interstitials (all in Si or Ge), this method was 0.13 eV off on average, or 12% of the gap (28% at worst), where guessing mid-gap is 26% off. Any that it didn't find in the gap (2) count as at its edge. That missed our pass mark, since it lacked over a fifth of the levels. It gave no value for 1 more. The tests of the method as it's run here weren't blind: the calculation, and our rules for which values count, were refined after results on those cases had been seen, though nothing was fitted to them."}, "values": {"host_band_gap_eV": 5.35, "stable_charges": [1, 0], "further_charges_may_be_stable": true, "transition_levels": [{"charges": "+1/0", "above_valence_band_eV": 5.12, "below_conduction_band_eV": 0.23}], "capture_of_a_carrier": {"charge_before": 0, "captures": "hole", "zero_phonon_line_eV": 5.12, "relaxation_energy_eV": 1.07, "mean_phonon_energy_meV": 73, "huang_rhys_factor": 14.6, "classical_barrier_to_nonradiative_capture_eV": 3.83, "emission_peak_if_radiative_eV": 4.05, "emission_width_at_300_K_eV": 0.7}}}, "DD-RSH-CAM": {"method": {"name": "DD-RSH-CAM supercell at one k-point, with the atoms relaxed from where r²SCAN left them after a search in PBEsol, and corrected for its size, with r²SCAN's changes of energy in a larger supercell of 128 atoms", "program": "Our DFT code, after the semilocal runs in VASP 6.6.1, with our own scripts for the search, the relaxations and the size correction", "known_error": "As it's run here, against 9 measured levels of interstitials (all in Si or Ge), this method was 0.23 eV off on average, or 20% of the gap (54% at worst), and mostly too high, where guessing mid-gap is 26% off. Any that it didn't find in the gap (2) count as at its edge. That missed our pass mark, since it lacked over a fifth of the levels. It gave no value for 1 more. The tests of the method as it's run here weren't blind: the calculation, and our rules for which values count, were refined after results on those cases had been seen, though nothing was fitted to them."}, "values": {"host_band_gap_eV": 6.0, "stable_charges": [1, 0], "further_charges_may_be_stable": true, "transition_levels": [{"charges": "+1/0", "above_valence_band_eV": 5.69, "below_conduction_band_eV": 0.32}], "capture_of_a_carrier": {"charge_before": 0, "captures": "hole", "zero_phonon_line_eV": 5.69, "relaxation_energy_eV": 1.11, "mean_phonon_energy_meV": 74, "huang_rhys_factor": 14.9, "classical_barrier_to_nonradiative_capture_eV": 4.74, "emission_peak_if_radiative_eV": 4.58, "emission_width_at_300_K_eV": 0.71}}}}, "agreement": "The functionals r²SCAN, HSE06 and DD-RSH-CAM agree that this defect can turn positive (a donor level), and that it is stable at a charge of +1 and 0. A level counts here however deep it is, and needn't dope the crystal. Further charges may be stable in each. The one level that can be compared is (+1/0): HSE06 and DD-RSH-CAM put it 96% and 95% of the way up their gaps, and differ by 1% of the gap. Levels that aren't settled in r²SCAN are left out of this comparison, and may differ more. These results aren't independent: the hybrids start from r²SCAN's structures and spins, or from each other's, and try no other charge, and r²SCAN takes HSE06's band edges.", "formation_energy_from_the_elements_in_mid_gap": {"about": "The guest comes from its element at 0 K, and any atom that it replaces returns to its own, so no compound limits their chemical potentials. The Fermi level is in the middle of HSE06's gap, and each method has its own lowest charge there. The elements have r²SCAN's structures and magnetic orders in each method, but for weak moments and moves worth under 0.05 eV, and any change that r²SCAN found in a larger supercell is added in each. Unless it's noted otherwise, the r²SCAN and rev-vdW-DF2 values are VASP's, shifted by our DFT code's difference from it on single points in r²SCAN. The HSE06 value comes from the same code and supercells as its levels, with no dispersion forces. The rev-vdW-DF2 value comes from single points in VASP on r²SCAN's structures and spins, at each charge within 0.5 eV of the lowest in r²SCAN. HSE06's and rev-vdW-DF2's formation energies haven't been checked against measurements.", "r²SCAN": {"program": "VASP, shifted towards our DFT code", "charge": 1, "energy_eV": 0.59}, "HSE06": {"program": "our DFT code", "charge": 1, "energy_eV": 0.58, "by_charge_with_fermi_level_at_valence_band_top_eV": {"+1": -2.1, "0": 3.02}}, "rev-vdW-DF2": {"program": "VASP, shifted towards our DFT code", "charge": 1, "energy_eV": 0.66}, "agreement": {"on_the_sign": "they agree", "spread_eV": 0.08, "spread_as_percent_of_the_mean_size": 13}}, "explaining_quantities": {"about": "These are for the first supercell, and the charges that came out stable, except those whose energy is only an estimate. Each functional relaxes from the last one's structure, and stops once it's predicted to gain under 8 meV more (16 in r²SCAN, after its first step), so distances may be a few hundredths of an Å off its own minimum, or still the last one's. One k-point can split bonds that should be equal, by as much as 6% for a soft centre in a narrow gap, and so a splitting of that size doesn't show a real distortion. A guest's move off its site may be false too. Orbitals are Kohn–Sham ones at the supercell's one k-point, which misses the band edges, and count from that functional's own valence-band top with no correction for the cell's charge, so they aren't transition levels. The nearest atoms needn't all be bonded.", "host_band_edges_on_r²SCAN's_structure_with_the_mean_potentials_aligned": {"r²SCAN": {"valence_band_top_eV": 0.0, "conduction_band_bottom_eV": 4.67}, "HSE06": {"valence_band_top_eV": -0.62, "conduction_band_bottom_eV": 4.72}}, "host_static_permittivity_in_r²SCAN_principal_values": [8.4, 8.5, 10.1], "r²SCAN": {"moments_and_shares": "within VASP's atomic spheres", "by_charge": {"+1": {"no_atom_moved_in_this_functional": true, "nearest_atoms_Å": {"N": [1.88, 1.88, 1.88, 2.32], "Al": [2.21, 2.22, 2.25]}, "largest_move_of_a_host_atom_Å": 0.15, "the_cell's_moment_μB": 0, "highest_filled_orbital": {"eV": -0.09, "percent_on_the_guest": 0}, "lowest_empty_orbital": {"eV": 5.12, "percent_on_the_guest": 2}}, "0": {"is_settled": false, "nearest_atoms_Å": {"N": [1.87, 1.88, 1.89, 2.26], "Al": [2.21, 2.22, 2.25]}, "largest_move_of_a_host_atom_Å": 0.18, "percent_of_the_trapped_carrier_on_the_guest": 0}}}, "HSE06": {"moments_and_shares": "Hirshfeld's and Voronoi's, in our DFT code", "by_charge": {"+1": {"nearest_atoms_Å": {"N": [1.88, 1.88, 1.88, 2.33], "Al": [2.21, 2.21, 2.24]}, "largest_move_of_a_host_atom_Å": 0.14, "the_cell's_moment_μB": 0, "highest_filled_orbital": {"eV": -0.11, "percent_on_the_guest": 0}, "lowest_empty_orbital": {"eV": 5.98, "percent_on_the_guest": 2}}, "0": {"nearest_atoms_Å": {"N": [1.82, 1.85, 1.88], "Al": [2.21, 2.23, 2.26]}, "largest_move_of_a_host_atom_Å": 0.2, "the_cell's_moment_μB": 1, "moment_on_the_guest_μB": 0.0, "highest_filled_orbital": {"eV": 4.27, "percent_on_the_guest": 0}, "lowest_empty_orbital": {"eV": 5.98, "percent_on_the_guest": 2}}}}, "DD-RSH-CAM": {"moments_and_shares": "Hirshfeld's and Voronoi's, in our DFT code", "by_charge": {"+1": {"nearest_atoms_Å": {"N": [1.88, 1.88, 1.88, 2.33], "Al": [2.2, 2.2, 2.24]}, "largest_move_of_a_host_atom_Å": 0.14, "the_cell's_moment_μB": 0, "highest_filled_orbital": {"eV": -0.13, "percent_on_the_guest": 0}, "lowest_empty_orbital": {"eV": 6.88, "percent_on_the_guest": 0}}, "0": {"nearest_atoms_Å": {"N": [1.82, 1.85, 1.88], "Al": [2.21, 2.23, 2.26]}, "largest_move_of_a_host_atom_Å": 0.2, "the_cell's_moment_μB": 1, "moment_on_the_guest_μB": 0.0, "highest_filled_orbital": {"eV": 4.47, "percent_on_the_guest": 0}, "lowest_empty_orbital": {"eV": 6.85, "percent_on_the_guest": 0}}, "-1": {"is_settled": false, "nearest_atoms_Å": {"N": [1.9, 1.98, 2.03, 2.37], "Al": [2.27, 2.29, 2.3]}, "largest_move_of_a_host_atom_Å": 1.0, "the_cell's_moment_μB": 0, "highest_filled_orbital": {"eV": 3.79, "percent_on_the_guest": 5}, "lowest_empty_orbital": {"eV": 6.71, "percent_on_the_guest": 2}}}}}, "structure": {"host": {"relaxed_in": "r²SCAN", "relaxed_by": "our DFT code", "cell": {"a": 10.037, "b": 6.322, "c": 7.426, "beta": 132.42}, "sites": [["Sc", "2a", 0, 0, 0], ["Al", "2a", 0.0914, 0, 0.6677], ["Al", "2a", 0.5068, 0, 0.0055], ["Al", "2a", 0.5827, 0, 0.6645], ["Al", "4b", 0.2545, 0.253, 0.5017], ["Al", "4b", 0.3413, 0.2476, 0.1728], ["N", "2a", 0.2063, 0, 1.0004], ["N", "2a", 0.2828, 0, 0.6684], ["N", "2a", 0.7005, 0, 0.0034], ["N", "2a", 0.7621, 0, 0.6476], ["N", "4b", 0.0329, 0.2643, 0.1804], ["N", "4b", 0.4455, 0.2523, 0.5034]], "starting_structure": "an ordered model of a disordered alloy, made by putting other elements into a structure from the Materials Project or the Crystallography Open Database and relaxing it with the learned potential PET-OMat"}, "defect_in_r²SCAN": {"supercell_vectors_Å": [[-5.012, 6.322, 5.48], [5.012, 6.322, -5.48], [-5.026, 6.322, -5.484]], "the_16_nearest_atoms_from_the_guest_by_charge_Å": {"+1": [["N", 0.83, 1.46, -0.82], ["N", 0.79, 0.0, 1.7], ["N", 0.83, -1.47, -0.82], ["Al", -1.1, 1.68, -0.93], ["Al", -1.1, -1.68, -0.94], ["Al", -1.14, 0.0, 1.93], ["N", -1.48, 0.0, -1.78], ["Al", 1.53, 0.0, -1.85], ["Al", 1.52, 1.6, 0.95], ["Al", 1.51, -1.61, 0.95], ["N", -1.61, 1.57, 0.92], ["N", -1.61, -1.58, 0.92], ["Al", -0.99, 0.0, -3.63], ["N", 0.93, 0.0, -3.66], ["N", 0.92, 3.17, 1.84], ["Al", -0.99, 3.16, 1.83]], "0, not settled": [["N", 0.83, 1.46, -0.81], ["N", 0.84, -1.48, -0.8], ["N", 0.78, 0.0, 1.72], ["Al", -1.1, -1.68, -0.91], ["Al", -1.14, 1.65, -0.96], ["Al", -1.15, 0.0, 1.94], ["N", -1.42, -0.05, -1.77], ["Al", 1.51, -0.01, -1.84], ["Al", 1.5, 1.6, 0.97], ["Al", 1.51, -1.6, 0.97], ["N", -1.63, 1.57, 0.93], ["N", -1.62, -1.58, 0.94], ["Al", -0.98, -0.01, -3.61], ["N", 0.9, -3.14, 1.84], ["N", 0.94, -0.01, -3.65], ["N", 0.92, 3.17, 1.86]]}}}, "notes": {"on all the methods": ["Charges from +1 to −1 were calculated, in a supercell of 64 atoms whose images lie 9.8 Å apart. There, at one mean-value k-point, away from Γ, VASP relaxed 118 defect structures with PBEsol, and then, with r²SCAN, the best at each charge that the defect held. A relaxation stops, often at its first step in the second functional, once it is predicted to gain under 4 meV more in the first or 8 meV in the second (16 after its first step), and that gain is counted. One that runs out of steps may have up to 50 meV left. The size correction (after Kumagai and Oba) uses a static permittivity of 8.4 to 10.1 by axis. Of the structures in PBEsol, 72 began from random places, at charges of +1, 0 and −1. An earlier best structure at each such charge was also relaxed further in PBEsol, towards a tolerance of 0.2 meV. Where PBEsol left other forms near the best there, the lowest few were relaxed in r²SCAN too. Last, two in PBEsol began from the best structure of a nearby charge. That stage, with its finds carried to nearby charges, lowered the first supercell's own state by 0.20 eV at −1.", "Only its likeliest places and some random ones were calculated, so a lower one may have been missed.", "A guest that takes a host atom's site, and leaves that atom between the others, can count as this defect too, but the search often misses such forms. The values aren't compared with those of the two as separate defects, which may cost less.", "Only the nearest neighbours are listed, so longer bonds may be left out.", "Every value leaves out spin–orbit coupling, which in r²SCAN hardly changes the host's gap.", "The host was relaxed with its symmetry kept. On a coarser k-mesh that both codes took, VASP's gap with the supercell's PAW files differs from our DFT code's in HSE06 by −0.011 eV (−0.2%), and in DD-RSH-CAM by −0.051 eV (−0.8%). The conduction-band bottom is set by our DFT code's gap, so depths below it from VASP's cells would change by as much against VASP's own.", "DD-RSH-CAM's share of exact exchange comes from the electronic permittivity in r²SCAN, and wasn't made self-consistent. Fitted to the screening in the random-phase approximation on r²SCAN's bands, its inverse range is 1.42 Å⁻¹.", "The search can still miss a lower structure. In 91 settled defects of a random sample, twelve further random starting structures at each charge that they held lowered the least energy at some Fermi level by over 0.1 eV in 11, in r²SCAN's first supercell. The median of those falls was 0.4 eV (17% of the gap), and the largest 1.9 eV. Counting unstable charges too, 27 of 424 states fell by over 0.1 eV. This record's search had one more round than was tested there, and how often that still misses a structure wasn't measured.", "At a charge of −1, the search's last stage replaced its earlier state, for a gain of under 0.5 eV. That earlier state could still be the lower in a larger supercell or a hybrid.", "To scale any error here, 0.1 eV is 1.9% of this crystal's gap in HSE06. The tests and other runs of ours that the methods' notes cite mostly used earlier builds of the programs."], "on r²SCAN": ["Aligned by the mean electrostatic potential, HSE06's valence-band top lies 0.62 eV below r²SCAN's, and its conduction-band bottom 0.05 eV above r²SCAN's, whose gap is 4.67 eV with the supercell's settings. Unless it is said below, a deep level stays put while those edges move, so its depth changes by that edge's shift.", "With r²SCAN, VASP also relaxed the states that are stable or nearly so in a larger supercell, of 128 atoms whose images lie 11.9 Å apart, and corrected them likewise. That changed their energies by −0.01 eV at +1, +0.01 eV at 0, 0.00 eV at 0 with the electron trapped and +0.17 eV at −1. The results include those changes, while the structures and the relaxation that follows a capture are the first cell's. Any other charge takes the change of the nearest one that was repeated without a trapped carrier. Counting from the valence-band top, the first cell alone gave (+1/0) at 4.92 eV. Not all of that is settled.", "It isn't known whether the defect can turn negative.", "At a charge of +1, it has 3 N at 1.88 Å and 3 Al at 2.21 to 2.25 Å. At a charge of 0 the defect has the localised electron. 53% of its orbital is on one Sc, with 6% on one N nearby. The Sc's 5 bonds to N, of 2.03 to 3.01 Å, lengthen by between 0.01 and 0.10 Å.", "At a charge of −1 it or the atoms near it can rearrange, but the best such structure that was found misses being stable by 0.45 eV where it comes nearest: it has 3 N at 1.90 to 2.02 Å and 3 Al at 2.27 to 2.31 Å, and one N atom has moved 1.0 Å off its site.", "The following capture's numbers are only for information, and aren't settled, since the energy of one of its two charges isn't. At a charge of 0 the defect can capture a hole from the valence-band top, which frees 4.93 eV. The atoms then move, by 1.6 amu^½ Å in mass-weighted distance, and give 1.00 eV to phonons, so the emission peaks at 3.94 eV. Of that relaxation, 0.23 eV is the correction for the cell's size, mostly for the ions' polarisation beyond it. The motion and its forces are only those within the cell. By the forces that set off that motion, the phonons' mean energy is 74 meV, and so the Huang–Rhys factor is 13. That makes the band 0.64 eV wide at half its height in the cold, and 0.68 eV at 300 K. The two states' parabolas cross 3.9 eV up, which is the classical barrier to capture without light. Any error in HSE06's gap passes into these energies.", "At a charge of 0 the electron is loosely trapped. In our tests such ones came out up to 1.1 eV deeper than in HSE06, so that charge's energy and levels aren't settled.", "These numbers aren't settled, and are only for information. With the Fermi level at the valence-band top, the formation energy came out at 2.85 eV at a charge of 0. A localised carrier's energy is from an orbital of the distorted cell without it, and moves with its band edge from r²SCAN to HSE06. Counted from the valence-band top, the runs put the level (+1/0) at 4.93 eV.", "With the Fermi level less than 2.08 eV above the valence-band top its energy is below zero, so it would form until it had pushed the Fermi level back.", "HSE06 often makes so wide a gap too narrow, by a few tenths of an eV or, in the widest, by over 2 eV, so levels may lie further from one edge or both than is given, and one just inside the true gap may be missed. The edges' error also passes into the formation energies of charged states, and of those with a shallow or localised carrier.", "The chemical potentials rest on energies at 0 K in r²SCAN, by our DFT code, of the elements, the host and any competing phases, each relaxed within its symmetry and searched for lower magnetic states in small cells. Those phases were picked from lists of known and predicted crystals by earlier calculations and learned potentials' estimates, so one may have been missed. Unmeasured cells that seem to be only the host with a little of the guest weren't counted."], "on HSE06": ["Our DFT code then relaxed the perfect cell and four of the defect's structures in HSE06, on the same lattice. The perfect cell's atoms moved by up to 0.01 Å, which gained 0.01 eV, and the defect's structures were given the same moves beforehand. The valence-band top and the gap of 5.35 eV are HSE06's by our DFT code for the crystal's own cell, whose atoms were relaxed likewise, but on a k-mesh and with its symmetry kept. That hardly changed the gap.", "At each structure's end our DFT code searched for a lower electronic state, with the net spin free. The atoms were held in that search, so it can miss a state that is lower only once they have moved. For the states that count it found none more than 0.03 eV lower.", "With r²SCAN, VASP also relaxed the states that are stable or nearly so in a larger supercell, of 128 atoms whose images lie 11.9 Å apart, and corrected them likewise. That changed their energies by −0.01 eV at +1, 0.00 eV at 0 and +0.17 eV at −1. HSE06 wasn't run in that cell, and its energies at those charges are given the same changes. Any other charge takes the change of the nearest one that was repeated without a trapped carrier. Where its own electron is spread and not trapped, that state takes the change of the one without it.", "As the Fermi level rises through the gap, the defect's charge goes from +1 to 0. (+1/0) lies 5.12 eV above the valence-band top and 0.23 eV below the conduction-band bottom. No negative state was found to be stable in the gap (but no starting structure put a second electron into the first one's distortion).", "Counting from the valence-band top, the study from r²SCAN's energies, in the same gap, has (+1/0) at 4.93 eV. That study's energy at a charge of 0 isn't plain r²SCAN's, whose self-interaction tends to spread a carrier. The trapped electron's energy is taken from its orbital, as calculated in the same structure without that carrier. Not all of that study's levels are settled.", "At a charge of +1, it has 3 N at 1.88 Å and 3 Al at 2.21 to 2.24 Å. At a charge of 0, with one unpaired electron and 44% of the atoms' spin on one Sc and one Al, it has 3 N at 1.82 to 1.88 Å and 1 Al at 2.21 Å.", "At a charge of −1 it can rearrange, but the best such structure that was found misses being stable by 0.12 eV where it comes nearest: it has 3 N at 1.90 to 2.03 Å and 3 Al at 2.26 to 2.30 Å, and one N atom has moved 1.0 Å off its site.", "The defect's own relaxation in HSE06 gained 0.01 eV at +1, 0.01 eV at 0 and 0.01 eV at −1. With self-interaction taken out, the study in r²SCAN traps an electron 0.41 eV from the conduction-band bottom, at a charge of 0. Methods can differ by half an eV or more on such a carrier, even on one structure.", "At a charge of 0 the defect can capture a hole from the valence-band top, which frees 5.12 eV. The atoms then move, by 1.7 amu^½ Å in mass-weighted distance, and give 1.07 eV to phonons, so the emission peaks at 4.05 eV. Of that relaxation, 0.17 eV is the correction for the cell's size, mostly for the ions' polarisation beyond it. The motion and its forces are only those within the cell. By the forces that set off that motion, the phonons' mean energy is 73 meV, and so the Huang–Rhys factor is 15. That makes the band 0.66 eV wide at half its height in the cold, and 0.70 eV at 300 K. The two states' parabolas cross 3.8 eV up, which is the classical barrier to capture without light. Any error in HSE06's gap passes into these energies. Stiff modes rule the phonons' mean energy, so the Huang–Rhys factor is a lower bound. This hybrid's light, as it's calculated here, wasn't checked against measurement.", "HSE06 often makes so wide a gap too narrow, by a few tenths of an eV or, in the widest, by over 2 eV, so levels may lie further from one edge or both than is given, and one just inside the true gap may be missed."], "on DD-RSH-CAM": ["Our DFT code then relaxed the perfect cell and four of the defect's structures in DD-RSH-CAM, on the same lattice. The perfect cell's atoms moved by up to 0.01 Å, which gained 0.01 eV, and the defect's structures were given the same moves beforehand. The valence-band top and the gap of 6.00 eV are DD-RSH-CAM's by our DFT code for the crystal's own cell, whose atoms were relaxed likewise, but on a k-mesh and with its symmetry kept. That hardly changed the gap. DD-RSH-CAM's share of exact exchange falls from 100% at short range to 22% at long range, which is the inverse of the crystal's electronic permittivity, and is half way between at 0.3 Å.", "A charge more negative than 0 would be unusual for this defect, and isn't counted.", "At each structure's end our DFT code searched for a lower electronic state, with the net spin free. The atoms were held in that search, so it can miss a state that is lower only once they have moved. For the states that count it found none more than 0.03 eV lower.", "With r²SCAN, VASP also relaxed the states that are stable or nearly so in a larger supercell, of 128 atoms whose images lie 11.9 Å apart, and corrected them likewise. That changed their energies by −0.01 eV at +1, 0.00 eV at 0 and +0.17 eV at −1. DD-RSH-CAM wasn't run in that cell, and its energies at those charges are given the same changes. Any other charge takes the change of the nearest one that was repeated without a trapped carrier. Where its own electron is spread and not trapped, that state takes the change of the one without it.", "As the Fermi level rises through the gap, the defect's charge seems to go from +1 to 0, then −1. (+1/0) lies 5.69 eV above the valence-band top and 0.32 eV below the conduction-band bottom. (0/−1) isn't settled, and came out 6.00 eV above the valence-band top and 0.00 eV below the conduction-band bottom.", "Counting from the valence-band top, the study from r²SCAN's energies, in HSE06's gap of 5.3 eV, has (+1/0) at 4.93 eV. That puts (+1/0) 0.41 eV below HSE06's conduction-band bottom. That study's energy at a charge of 0 isn't plain r²SCAN's, whose self-interaction tends to spread a carrier. The trapped electron's energy is taken from its orbital, as calculated in the same structure without that carrier. Not all of that study's levels are settled.", "At a charge of +1, it has 3 N at 1.88 Å and 3 Al at 2.20 to 2.24 Å. At a charge of 0, with one unpaired electron and 53% of the atoms' spin on one Sc and two Al, it has 3 N at 1.82 to 1.88 Å and 1 Al at 2.21 Å. At a charge of −1, it has 3 N at 1.90 to 2.03 Å and 3 Al at 2.27 to 2.30 Å, and one N atom has moved 1.0 Å off its site.", "The defect's own relaxation in DD-RSH-CAM gained 0.01 eV at +1, 0.01 eV at 0 and 0.02 eV at −1. With self-interaction taken out, the study in r²SCAN traps an electron 0.41 eV from the conduction-band bottom, at a charge of 0. Methods can differ by half an eV or more on such a carrier, even on one structure.", "At a charge of 0 the defect can capture a hole from the valence-band top, which frees 5.69 eV. The atoms then move, by 1.7 amu^½ Å in mass-weighted distance, and give 1.11 eV to phonons, so the emission peaks at 4.58 eV. Of that relaxation, 0.17 eV is the correction for the cell's size, mostly for the ions' polarisation beyond it. The motion and its forces are only those within the cell. By the forces that set off that motion, the phonons' mean energy is 74 meV, and so the Huang–Rhys factor is 15. That makes the band 0.67 eV wide at half its height in the cold, and 0.71 eV at 300 K. The two states' parabolas cross 4.7 eV up, which is the classical barrier to capture without light. Any error in DD-RSH-CAM's gap passes into these energies. Stiff modes rule the phonons' mean energy, so the Huang–Rhys factor is a lower bound. This hybrid's light, as it's calculated here, wasn't checked against measurement.", "At a charge of −1 the defect has more electrons than its kind usually holds. The extra electrons may be trapped on the host's atoms beside it, and no run shows whether they would be lower if trapped far away.", "No starting structure put a second electron into the first one's distortion, so a state with two may lie lower than any here, which would deepen its level or add one."]}, "run_times": ["HSE06 single point, with a search for lower states, in our DFT code, 2 runs (64 to 65 atoms): 62 to 269 s each on 8 vCPUs (AMD EPYC, Intel Xeon).", "HSE06 relaxation, with a search for lower states, in our DFT code, 5 runs (64 to 65 atoms): 90 to 643 s each on 8 vCPUs (AMD EPYC, Intel Xeon).", "HSE06 band edges of the host in our DFT code (16 atoms): 15 s on 16 vCPUs (AMD EPYC).", "HSE06 relaxation of the host's own cell in our DFT code (16 atoms): 73 s on 8 vCPUs (Intel Xeon).", "HSE06 band edges of the host in our DFT code (16 atoms): 43 s on 8 vCPUs (AMD EPYC).", "DD-RSH-CAM single point, with a search for lower states, in our DFT code, 2 runs (64 to 65 atoms): 189 to 397 s each on 8 vCPUs (Intel Xeon).", "DD-RSH-CAM relaxation, with a search for lower states, in our DFT code, 5 runs (64 to 65 atoms): 223 to 807 s each on 8 vCPUs (AMD EPYC, Intel Xeon).", "DD-RSH-CAM band edges of the host in our DFT code (16 atoms): 23 s on 16 vCPUs (AMD EPYC).", "DD-RSH-CAM relaxation of the host's own cell in our DFT code (16 atoms): 127 s on 8 vCPUs (Intel Xeon).", "DD-RSH-CAM band edges of the host in our DFT code (16 atoms): 192 s on 8 vCPUs (Intel Xeon).", "HSE06 single point of a reference in our DFT code (1 atoms): 15 s on 8 vCPUs (Intel Xeon).", "r²SCAN single point, with a search for lower states, in our DFT code, 3 runs (64 to 65 atoms): 31 to 39 s each on 8 vCPUs (AMD EPYC, Intel Xeon).", "r²SCAN single point of a reference in our DFT code (1 atoms): 6 s on 8 vCPUs (Intel Xeon)."]}